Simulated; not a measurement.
{"formula": "ThZn4", "space_group": "I4/mmm", "property": "surface energy and work function", "of": {"face": "(1 0 1)", "termination": "Zn, with Zn at 0.52 Å and Th at 1.50 Å beneath it as cut"}, "method": {"name": "r²SCAN on a slab", "program": "dft", "known_error": "In our r²SCAN tests, work functions were 0.2 eV too low on average and up to 0.7 (37 faces of 16 crystals), and five elements' mean surface energies within 21% of measurement; compounds' are untested."}, "notes": ["The surface stress is rough: in our test on one face of a metal, it went from 0.8 to 1.9 N/m with the mesh and the thickness.", "The cut breaks 25.5 Th–Zn (3.24 to 3.32 Å) and 21.3 Zn–Zn (2.42 to 3.01 Å) bonds per nm², for the two new faces together.", "The slab is bare and stoichiometric. A learned potential (PET-OMat) chose its cut and starting positions, from which r²SCAN relaxed it. A reconstruction may have been missed, and no other thickness was tried.", "The values leave out spin–orbit coupling."], "values": {"surface_energy_J_per_m2": 1.51, "work_function_eV": 4.48, "tensile_surface_stress_averaged_over_directions_N_per_m": 1.8, "outer_atoms_move_out_from_slab_middle_A": {"Zn": -0.01}}, "structure": {"cell": {"a": 4.255, "c": 10.206}, "sites": [["Th", "2a", 0, 0, 0], ["Zn", "4d", 0, 0.5, 0.25], ["Zn", "4e", 0, 0, 0.3813]], "relaxed_in": "r²SCAN", "starting_structure": "a measured one from the Crystallography Open Database", "slab": {"atoms": 20, "thickness_A": 15.7, "surface_cell": {"a": 4.26, "b": 5.92, "gamma": 111.0}}}, "ground_state": {"method": "r²SCAN", "program": "dft", "energy_above_hull_meV_per_atom": 0, "magnetic_order": "none"}, "run_times": {"this_property": ["The learned potential PET-OMat, first guess at the structure, which DFT may not use (5 atoms): 10 s on 4 vCPUs (AMD EPYC).", "The learned potential PET-OMat, screening and relaxations of candidate slabs, 3 runs (at most 112 atoms): from 32 s (1 face) to 4.6 min (13 faces) on 16 vCPUs (AMD EPYC), summing to 6.2 min.", "r²SCAN relaxation in a fixed cell (30 atoms, 42 k-points, cell with vacuum, 5 steps): 4 s on one H100 GPU.", "r²SCAN single point, 2 runs: 46 s (5 atoms, 2,340 k-points) and 2.1 min (30 atoms, 90 k-points, cell with vacuum) on 4 vCPUs (Intel Xeon 6975P-C).", "r²SCAN relaxation in a fixed cell, 4 runs (cell with vacuum): from 19 s (15 atoms, 81 k-points, 5 steps) to 1.7 min (30 atoms, 45 k-points, 8 steps) on 16 vCPUs (AMD EPYC), summing to 3.5 min.", "r²SCAN single point, 3 runs: from 14 s (5 atoms, 13×13×13 k-mesh) to 48 s (15 atoms, 169 k-points, cell with vacuum) on 4 vCPUs (AMD EPYC), summing to 1.7 min.", "r²SCAN single point, 4 runs: from 22 s (10 atoms, 1,183 k-points) to 60 s (30 atoms, 91 k-points, cell with vacuum) on 16 vCPUs, summing to 2.8 min.", "Together these used 3.6 vCPU-hours and 4 s of an H100.", "These runs were for 5 cuts of its faces together."]}}